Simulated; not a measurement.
{"formula": "C22H17As", "space_group": "P2_1", "property": "Bader charges", "method": {"name": "r²SCAN+rVV10, with Bader's analysis of the density", "program": "our DFT code", "known_error": "In our tests on over 100 crystals, our DFT code's and VASP's mean charges of an element differed by 0.01 e in the median, and by about 0.3 e at most, in perchlorates, where our DFT code's match a calculation with all the electrons."}, "notes": ["Sites are numbered by element in the order of the structure's list, and are given only where an element's atoms differ by 0.05 e or more.", "A Bader charge is not an oxidation state: in a salt it's usually smaller, and in an alloy it also counts how the atoms share the space.", "Our own script averages the atoms' charges, and gives any maximum of the density on a bond between two like atoms of a non-metal or metalloid to those atoms.", "The remaining notes are on the crystal's structure and ground state.", "In a crystal of molecules, the gap in r²SCAN+rVV10 was typically 35 to 45% narrower than by G₀W₀ in our tests."], "values": {"mean_charges_e": {"C": -0.08, "H": 0.05, "As": 0.92}, "charges_of_unlike_sites_e": {"C1": -0.37, "C2": -0.04, "C3": -0.05, "C4": 0.0, "C5": -0.05, "C6": -0.04, "C7": -0.04, "C8": -0.36, "C9": -0.05, "C10": -0.04, "C11": 0.0, "C12": -0.06, "C13": -0.34, "C14": -0.02, "C15": -0.05, "C16": -0.05, "C17": -0.04, "C18": -0.04, "C19": -0.05, "C20": -0.04, "C21": -0.04, "C22": -0.05}, "mean_basin_volumes_Å3": {"C": 11.5, "H": 6.6, "As": 20.3}}, "structure": {"cell": {"a": 12.034, "b": 5.79, "c": 12.296, "beta": 114.77}, "sites": [["C", "2a", 0.0236, 0, 0.3016], ["C", "2a", 0.0207, 0.1919, 0.3644], ["C", "2a", 0.0375, 0.2532, 0.8802], ["C", "2a", 0.0492, 0.4586, 0.8252], ["C", "2a", 0.0995, 0.1955, 0.49], ["C", "2a", 0.1061, 0.2156, 1.0018], ["C", "2a", 0.1336, 0.6244, 0.8967], ["C", "2a", 0.1717, 0.0074, 0.537], ["C", "2a", 0.1887, 0.3823, 0.071], ["C", "2a", 0.2023, 0.5864, 0.0177], ["C", "2a", 0.2506, 0.9677, 0.6624], ["C", "2a", 0.2593, 0.1295, 0.7511], ["C", "2a", 0.271, 0.7731, 0.3748], ["C", "2a", 0.2967, 0.9586, 0.3169], ["C", "2a", 0.3185, 0.7627, 0.6998], ["C", "2a", 0.3317, 0.0873, 0.8712], ["C", "2a", 0.3474, 0.5802, 0.4065], ["C", "2a", 0.3913, 0.7214, 0.82], ["C", "2a", 0.398, 0.9508, 0.2903], ["C", "2a", 0.3983, 0.8827, 0.9064], ["C", "2a", 0.4497, 0.5737, 0.3808], ["C", "2a", 0.4744, 0.7582, 0.3219], ["H", "2a", 0.0268, 0.6215, 0.1726], ["H", "2a", 0.0389, 0.8378, 0.6758], ["H", "2a", 0.0945, 0.0559, 0.042], ["H", "2a", 0.0985, 0.3442, 0.5434], ["H", "2a", 0.1456, 0.7845, 0.8574], ["H", "2a", 0.2075, 0.289, 0.7262], ["H", "2a", 0.2425, 0.3564, 0.166], ["H", "2a", 0.2371, 0.1084, 0.2929], ["H", "2a", 0.2666, 0.7166, 0.0714], ["H", "2a", 0.313, 0.6335, 0.6337], ["H", "2a", 0.3276, 0.4342, 0.4509], ["H", "2a", 0.3338, 0.2131, 0.9375], ["H", "2a", 0.4173, 0.0956, 0.2448], ["H", "2a", 0.441, 0.56, 0.8465], ["H", "2a", 0.4527, 0.8455, 1.0002], ["H", "2a", 0.4467, 0.2508, 0.6993], ["H", "2a", 0.5096, 0.4243, 0.4068], ["As", "2a", 0.1287, 0.7712, 0.4127]], "relaxed_in": "r²SCAN+rVV10", "starting_structure": "a measured one from the Crystallography Open Database"}, "ground_state": {"method": "r²SCAN+rVV10", "program": "our DFT code", "energy_above_hull_meV_per_atom": 193, "magnetic_order": "none"}, "notes_on_the_results": {"notes": ["The remaining notes are on the crystal's structure and ground state.", "Its volume ends 7% smaller than in the measured structure from which it began. The calculation leaves out thermal and zero-point expansion."]}, "run_times": {"this_property": ["Our DFT code, r²SCAN+rVV10 single point with Bader charges (80 atoms, 63 k-points): 91 s on 16 vCPUs (Intel Xeon)."]}}